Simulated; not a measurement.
{"formula": "Sc3NiN", "space_group": "Cmcm", "property": "plasma frequency and Fermi velocity", "method": {"name": "r²SCAN", "program": "The DFT code and BoltzTraP2 26.3.1", "known_error": "In our tests on 28 metals, its plasma frequencies missed the measured ones by 13% in the median and were mostly too high, most of all in the magnets Fe and FeSn, at 1.7 and 2.6 times the measured."}, "notes": ["BoltzTraP2 interpolated the bands from 599 irreducible k-points. The sums over the Fermi surface are at 300 K, without spin–orbit coupling. The plasma frequency is Drude's, unscreened. All electrons are taken to have one mean free path λ, which isn't calculated. Correlations that make electrons heavier are left out.", "These are the figures of the magnetic order that is given, and can change much with that order."], "caution": "The crystal's structure or ground state is in some doubt; see the notes after the results.", "values": {"plasma_frequency_eV": 2.55, "rms_fermi_velocity_1e5_m_per_s": 2.54, "resistivity_times_mean_free_path_1e-16_ohm_m2": 20.3, "lowest_plasma_frequency_eV": 1.85, "highest_plasma_frequency_eV": 3.21, "resistivity_times_mean_free_path_along_best_axis_1e-16_ohm_m2": 13.1, "resistivity_times_mean_free_path_along_worst_axis_1e-16_ohm_m2": 35.7, "spin_polarisation_of_current_percent": 21}, "structure": {"cell": {"a": 3.248, "b": 11.387, "c": 8.542}, "sites": [["Sc", "4c", 0, 0.0632, 0.25], ["Sc", "8f", 0, 0.3719, 0.0608], ["Ni", "4c", 0, 0.745, 0.25], ["N", "4a", 0, 0, 0]], "relaxed_in": "r²SCAN", "starting_structure": "a calculated one from the Alexandria database"}, "ground_state": {"method": "r²SCAN", "program": "dft", "energy_above_hull_meV_per_atom": 90, "magnetic_order": "ferromagnetic", "kind_of_order_is_decided_in_this_method": false}, "notes_on_the_results": {"notes": ["The plasma frequency is 3.21 eV along c, 2.40 along a and 1.85 along b, with a root mean square of 2.55.", "The resistivity times λ is 13.1 × 10⁻¹⁶ Ω m² along c, 23.2 along a and 35.7 along b, with a harmonic mean of 20.3.", "The mean plasma frequency is 1.98 eV for the majority spin and 1.60 eV for the minority spin, which add in squares. In these sums the two spins have 0.40 and 0.21 states per eV and atom, with root-mean-square velocities of 2.44 and 2.71 × 10⁵ m/s. With one relaxation time, the current's spin polarisation is 21%, in favour of the majority spin.", "The remaining notes are on the crystal's structure and ground state.", "The magnetic order is undecided, since a rougher run with opposed spins, which are slight within the atomic spheres, ended near or below parallel spins and wasn't followed up. DFT often gives a metal weak moments that the real one lacks, so this one's may not be real."]}, "run_times": {"this_property": ["r²SCAN single point with band energies, 5 runs (10 atoms, 600 k-points, spin-polarised): from 17 s (bands at 96 k-points) to 99 s (bands at 320 k-points) on 16 vCPUs, summing to 3.6 min.", "BoltzTraP2, band interpolation and Boltzmann transport, 3 runs (10 atoms, 16 bands): from 5 s (96 irreducible k-points) to 6 s (599 irreducible k-points) on 4 vCPUs (Intel Xeon), summing to 16 s.", "Together these used 58 vCPU-minutes."]}}